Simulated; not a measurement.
{"film": "amorphous InGaZnO₄", "defect": "one H in an oxygen vacancy", "method": "Plane-wave PAW DFT in VASP 6.6.1, with the potentials In_d, Ga_d_GW, Zn, O and H, at 450 eV, in a periodic amorphous cell of about 72 metal atoms, made self-consistent at the one k-point (¼, ¼, ¼). Each run begins with a rough one in PBEsol, which in a charged cell gives a BRMIX warning, as it starts from neutral atoms. Every run is a single point at a structure that r²SCAN relaxed in our DFT code, in a cell that a learned potential had quenched. A defect's structure is a minimum from a search about one site. It needn't be the lowest there, nor its charge the stable one. The cell has one defect for about 100 O, and a uniform background cancels any charge. Its O are matched to the perfect film's by the least movement, which also names any vacant site, and a distance from the defect is from the nearest of that site and its H. r²SCAN and LAK are meta-GGAs, and HSE06 is a screened hybrid. A shift is a core electron's binding energy, as XPS sees it, less its element's mean in the perfect cell. An initial-state shift has no hole, and is that of the depth of r²SCAN's 1s level, for the metals too. A shift with the hole comes from the cost in total energy of taking an electron from one atom's O 1s, In 3d, Ga 2p or Zn 2p shell and out of the cell, while the valence electrons relax, without spin, and the atoms and the other core electrons are held. That cost less the 1s level's depth is set against its mean over eight O, or two atoms of that metal, drawn at random from the perfect cell, and the difference is added to the initial-state shift. A defect's cell is aligned with the perfect one on the levels of the half of the atoms that lie furthest from the defect. The atoms described are any hydroxyl's O, the nearest metal to any H on metal and, where electrons are trapped, the nearby metal or pair of metals whose spheres gain most s electrons in r²SCAN. Beside an H, those must also match the metals that hold the electrons in our DFT code. If that leaves no O or no metal, the most changed one is added, which is that within 4 Å whose 1s level the defect moves most, up or down. In, Ga and Zn count as bonded to O within 2.65, 2.35 and 2.5 Å, and to H within 2.45, 2.2 and 2.25, and H to O within 1.3.", "film's_making": "The film is modelled by 8 cubic, periodic and stoichiometric cells of 168 atoms, with no surface and no hydrogen of their own. A learned potential cooled each from a melt, at 10 K/ps from 1,900 to 700 K, at no pressure. r²SCAN relaxed the cells to zero pressure, though a cube keeps a shear stress of about 1 GPa, and aged them: it put a vacancy (neutral, and +2) or a proton at each O, or a hydride beside each metal atom, relaxed, undid that and relaxed again, and kept any form that was over 0.04 eV lower with no O–O or metal–metal bond. A wider search can still find lower ones. A sputtered or ALD film isn't made so, and its structure may differ.", "known_errors": "An initial-state shift can have the wrong sign beside a defect: in our first 450 or so defects, r²SCAN's hole added 0.4 to 1.0 eV at a hydroxyl, and took 0.3 to 1.0 eV from a metal with trapped electrons, 0.2 ± 0.1 from a hydride's metal and 0.1 ± 0.2 from an O beside a vacancy. Beside a charged defect that was alone, with no free carriers, the shifts would be roughly 0.2 eV higher for each positive charge and lower for each negative one, which can be 100% of them, and that isn't added. The few drawn atoms leave the zero of the shifts with a hole unsure by about 0.04 eV, or 8% of a shift of 0.5 eV. In five defects' cells, a cutoff of 600 eV or four k-points moved r²SCAN's shifts by at most 0.01 eV, or 2% of their mean size. Between gases, such shifts were within about 5% of those of PySCF with all electrons, though each metal had only two or three gases. No larger cell was tried, and no second code has repeated a film.", "lab_check": "Against hydroxyls' measured O 1s shifts in eight crystalline hydroxides and oxyhydroxides, r²SCAN's were 14% (0.16 eV) off on average, mostly too small, which passes our bar of 25%. LAK's and HSE06's were 12% off. In amorphous InGaZnO₄, ZnGa₂O₄ and ZnAl₂O₄, seven separations of O 1s from a metal's line, less the same in that metal's own oxide, were 92% (0.23 eV) off in r²SCAN, which misses that bar, though the sources themselves scatter by 0.1 to 0.3 eV. The shifts of metal–metal bonds in GaSe and InSe had the right sign and were 33% too small, but are too few for a test. No shift at a vacancy or a hydride was checked.", "series": "XPS shifts: single H atoms in oxygen vacancies in amorphous InGaZnO₄", "cell": {"name": "cell 5, site 96", "atoms_with_no_defect": "In24 Ga24 Zn24 O96", "side_Å": 12.84, "film's_density_g/cm³": 5.84}, "charge": "+1", "hydrogen_is": "H on metal", "metals_about_the_vacant_site_in_the_perfect_film": "InGa2Zn", "atoms_within_4_Å_of_the_defect_or_described_below,_by_their_numbers_in_this_cell,_xyz_in_Å": "the vacant site: -0.06 0.54 -0.30; H 167: 0.00 0.00 0.00; Ga 27: -1.51 -0.24 0.47; O 144: 1.82 1.41 -0.79; Zn 51: 1.34 -0.31 -1.68; In 18: 1.41 1.28 1.27; Ga 43: 0.13 2.70 -1.18; O 104: -0.31 -1.01 -2.41; O 103: -1.56 2.19 -1.70; O 125: -2.29 1.38 0.90; O 164: -1.37 -0.95 2.13; O 157: 0.26 3.17 0.61; O 111: 1.77 -0.54 2.24; O 75: -2.66 -1.02 -0.80; Ga 45: -1.42 -2.27 -1.59; O 106: -1.06 -3.15 0.03; O 162: 0.15 1.67 2.88; O 128: 2.55 -1.72 -1.56; O 156: 1.03 3.02 -2.75; In 7: -1.51 2.96 2.03; In 17: -3.47 1.81 -0.73; O 133: 1.69 0.37 -3.74; Ga 34: -0.17 -0.26 -4.09; In 14: -0.37 -2.55 2.89", "atoms": [{"line": "O 1s of atom 144", "is": "the most changed O within 4 Å", "neighbours_(and_how_many_O_each_metal_has)": "Zn at 2.00 Å (4 O), In at 2.10 Å (5 O), Ga at 2.16 Å (5 O), In at 2.19 Å (5 O)", "from_the_defect_Å": 2.13, "in_the_perfect_film": "In at 2.04 Å (4 O), Zn at 2.08 Å (5 O), In at 2.10 Å (6 O)", "moved_from_there_Å": 0.41, "initial-state_shift_in_r²SCAN_eV": 0.86, "of_which_the_change_from_the_perfect_film_eV": 1.08, "shift_with_the_hole_eV": {"r²SCAN": 0.54, "LAK": 0.53, "HSE06": 0.59}}, {"line": "Ga 2p of atom 27", "is": "the nearest metal to an H on metal", "neighbours": "O at 1.81, 1.85 and 1.88 Å; H at 1.60 Å; nearest metal Ga at 2.90 Å", "from_the_defect_Å": 1.6, "in_the_perfect_film": "O at 1.82, 1.85, 1.85 and 1.86 Å; nearest metal Zn at 2.98 Å", "moved_from_there_Å": 0.18, "initial-state_shift_in_r²SCAN_eV": 0.0, "of_which_the_change_from_the_perfect_film_eV": 0.18, "shift_with_the_hole_eV": {"r²SCAN": -0.16, "LAK": -0.21, "HSE06": -0.18}}], "other_atoms_within_4_Å": {"columns": "the atom (and its neighbours), its distance from the defect in Å, its initial-state shift in r²SCAN, and the change in that from the perfect film, in eV", "rows": ["Zn 51 (4 O and 1 H, was 5 O) 2.15 0.23 0.50", "In 18 (5 O and 1 H, was 6 O) 2.28 0.41 0.39", "Ga 43 (5 O, was 4 O) 2.34 0.56 0.18", "O 104 (Ga2Zn) 2.63 -0.07 0.36", "O 103 (In2Ga, was In3Ga) 2.63 0.03 -0.31", "O 125 (In2Ga) 2.67 -0.22 -0.07", "O 164 (InGaZn) 2.70 -0.26 -0.12", "O 157 (In2GaZn) 2.80 0.40 0.24", "O 111 (In2Ga) 2.90 -0.09 0.07", "O 75 (Ga2Zn) 2.96 -0.08 0.07", "Ga 45 (4 O) 3.12 -0.22 0.20", "O 106 (GaZn2) 3.32 -0.42 0.15", "O 162 (In3Zn) 3.33 0.02 0.09", "O 128 (In2Zn) 3.45 -0.60 0.04", "O 156 (Ga3) 3.66 0.23 -0.22", "In 7 (6 O) 3.66 -0.14 -0.03", "In 17 (5 O) 3.66 -0.26 -0.11", "O 133 (Ga2Zn2) 3.86 0.69 0.12", "Ga 34 (4 O) 3.87 0.12 0.10", "In 14 (5 O) 3.87 0.28 -0.05"]}, "initial-state_shifts_in_r²SCAN_of_the_cell's_95_O": {"mean_change_from_the_perfect_film_of_the_13_within_4_Å_eV": 0.12, "greatest_eV": {"here": 0.91, "at_the_same_sites_in_the_perfect_film": 0.68}, "number_over_+0.8_eV": {"here": 2, "at_the_same_sites_in_the_perfect_film": 0}}, "rough_addition_to_the_shifts_beside_the_defect_if_it_were_alone,_with_no_background_or_free_carriers,_as_a_point_charge_in_the_film's_calculated_static_permittivity_eV": 0.2, "mean_seconds_for_one_hole_on_16_vCPUs,_with_the_last_two_starting_from_r²SCAN's_orbitals": {"the start in PBEsol": 238, "r²SCAN": 419, "LAK": 372, "HSE06": 2478}, "run_times": ["r²SCAN ground state, with core levels and field gradients, in VASP, 2 runs (168 atoms): 502 to 1,054 s each on 16 vCPUs (AMD EPYC).", "single points with a core hole in r²SCAN, then LAK, then HSE06, in VASP, 2 runs (168 atoms): 3,226 to 3,792 s each on 16 vCPUs (AMD EPYC).", "LAK ground state, with core levels and field gradients, in VASP (168 atoms): 657 s on 16 vCPUs (Intel Xeon).", "HSE06 ground state, with core levels and field gradients, in VASP (168 atoms): 2,455 s on 16 vCPUs (AMD EPYC)."]}